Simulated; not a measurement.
{"fragment": "CH3CH(CH3)CH3", "formula": "C4H10", "face": "θ-CuAl₂(101)", "about": "Part of a network of reactions for the thermal atomic layer deposition of CuAl2 on itself. The slab was cut from the crystal at rev-vdW-DF2's lattice (a = 6.044, c = 4.870 Å), and is 6.3 Å thick, with its lowest 42% of atoms held and Al and Cu outermost. In rev-vdW-DF2 its surface energy is 20% above that of the lowest face that was tried, (001), at chemical potentials midway between those of the film's equilibria with its two neighbouring solids. In rev-vdW-DF2's tests of this slab with Cl, CO and an adatom, a finer k-mesh than the energies' moved an energy of adsorption by up to 0.03 eV (2.5%), a wider cell (where the site was the same) by 0.01 eV (1.1%), and more held layers by 0.11 eV (10.4%), where the percentages are of those energies' mean size. By rev-vdW-DF2's static energies this ending would take up more Al even at the film's Al-poor limit, so a lone fragment here binds to a face that would probably be partly covered. The film is taken to be this form of the crystal, though it may grow in another, or be amorphous.", "method": "Plane-wave PAW DFT. rev-vdW-DF2 made the structures and vibrations, from starts that learned potentials proposed, and r²SCAN+rVV10, optB88-vdW and RPBE are single points on those structures. optB88-vdW is close kin to rev-vdW-DF2, so their agreement shows little, and RPBE has no dispersion, so it binds large fragments too weakly. A star marks what is adsorbed. Each fragment is alone in its cell on a clean face, where a film that grows is crowded and rough. Energies are electronic, with no zero-point energy unless they say so. The slab is Al48Cu24, with its lowest 30 atoms held, in a cell of 1.41 nm² by 25 Å, with a dipole correction. Its k-mesh is 2×2 shifted for structures and 3×3 shifted for energies, which are extrapolated from a Gaussian smearing of 0.2 eV. Each energy had a search for lower electronic states. rev-vdW-DF2's also tested for a magnet, and the other methods have spin only where it found one. Free molecules and solids were relaxed in rev-vdW-DF2 too, in cells and meshes of their own, and each method has one cutoff for them and the slab. Atoms count as bonded within 1.22 times the sum of their covalent radii plus 0.1 Å, and hollows of different stacking aren't told apart. Wavenumbers are with the slab held still, so by the reduced mass the stretch of a bond to one of its atoms is too low, by up to about half where that atom is much the lighter.", "search": "The learned potential PET-MAD relaxed 112 starts, which were made by docking it at random sites. It then tried 64 changes to the lowest. Another learned potential relaxed 144 more starts. DFT relaxed 5 of the proposed structures.", "known_errors": ["Against 9 binding energies of H, O and small molecules on Ru, Rh and Ir, derived from measurements, the mean absolute error was 0.33 eV (29% of the mean size) in rev-vdW-DF2, 0.49 (43%) in r²SCAN+rVV10, 0.33 (29%) in optB88-vdW and 0.29 (25%) in RPBE. In rev-vdW-DF2, all of them were too strong. RPBE's error is mostly that of NH₃ and two alkanes, which it binds too weakly or not at all. In rev-vdW-DF2, 7 differences between them of over 0.2 eV (0.61 on average) were 25% off, and 100% had the right sign. So rev-vdW-DF2 missed our pass mark (0.2 eV and 25%, with differences under 50% off and 85% right in sign). Trends between faces are barely tested. No measured case had a halogen, a precursor or a large ligand, or was on Mo or a compound.", "A random 75 early fragments were searched again, about three times as hard and from another seed. In rev-vdW-DF2 that found a state over 0.1 eV lower (3% of a mean formation energy) in 6 of them, by at most 0.8 eV. The larger ones among them had had about 50 to 65 starts on PET-MAD, where later ones have 112."], "adsorption_energy_eV": {"reaction": "CH3CH(CH3)CH3(g) → CH3CH(CH3)CH3*", "rev-vdW-DF2": -0.34, "r²SCAN+rVV10": -0.34, "optB88-vdW": -0.42, "RPBE": 0.17, "range": "0.59 eV, 186% of their mean size (0.08 eV without RPBE)", "signs": "differ, but only by RPBE's"}, "formation_energy_eV": {"reaction": "4 CH4(g) → CH3CH(CH3)CH3* + 3 H2(g)", "rev-vdW-DF2": 1.55, "r²SCAN+rVV10": 1.81, "optB88-vdW": 1.48, "RPBE": 2.53, "range": "1.05 eV, 57% of their mean size (0.33 eV without RPBE)", "signs": "agree"}, "desorption": {"about": "Whole, by detailed balance with an ideal gas, assuming that every collision sticks with no barrier, on 15 sites a nm². It may react sooner. The adsorbate's atoms vibrate harmonically on a rigid slab, with imaginary modes and those under 50 cm⁻¹ raised to that, which understates the entropy of what is loosely bound.", "°C": [200, 300, 400], "rev-vdW-DF2_zero_point_change_on_adsorbing_eV": 0.0, "free_energy_of_adsorption_at_10_Pa_eV": {"rev-vdW-DF2": [0.74, 0.96, 1.17], "r²SCAN+rVV10": [0.74, 0.95, 1.16], "optB88-vdW": [0.66, 0.87, 1.08]}, "log10_rate_constant_per_s": {"rev-vdW-DF2": [11.9, 12.4, 12.7], "r²SCAN+rVV10": [11.9, 12.4, 12.7], "optB88-vdW": [11.0, 11.6, 12.0], "range": [0.9, 0.8, 0.7]}, "unbound_at_this_structure_or_too_weakly_bound_for_a_rate_in": ["RPBE"]}, "in_rev-vdW-DF2": {"bonded": "no bond to the slab", "bonds_to_the_slab_Å": "none, and the nearest contact is 3.16 Å", "own_bonds_Å": {"C1–C5": 1.53, "C5–C7": 1.53, "C5–C11": 1.53}, "bader_charge_e": -0.08, "bader_charges_e": {"C1": 0.02, "C5": 0.08, "C7": 0.02, "C11": 0.02}, "work_function_eV": {"clean": 4.6, "with_it": 4.53}, "largest_move_of_a_slab_atom_Å": 0.03, "wavenumbers_cm-1": "14i 20 33 47 64 74 223 261 268 357 359 427 785 893 894 925 951 952 1155 1157 1166 1299 1304 1346 1347 1376 1424 1427 1427 1449 1450 1455 2823 2917 2918 2923 2980 2981 2982 2985 2988 2990", "structure_Å": "C1 0.00 0.00 3.56; H2 -0.29 1.02 3.28; H3 0.00 -0.06 4.66; H4 -0.78 -0.69 3.19; C5 1.38 -0.36 2.99; H6 1.33 -0.26 1.89; C7 1.75 -1.80 3.32; H8 1.01 -2.51 2.92; H9 2.73 -2.07 2.88; H10 1.81 -1.95 4.41; C11 2.45 0.61 3.49; H12 2.19 1.66 3.25; H13 3.43 0.39 3.05; H14 2.54 0.55 4.59"}, "run_times": ["a search for a fragment's poses with the learned potential PET-MAD (86 atoms): 712 s on 16 vCPUs (Intel Xeon).", "relaxations with a learned potential, and not DFT (86 atoms): 20 s on one shared H100.", "rev-vdW-DF2 relaxation of a slab, 6 runs (72 to 86 atoms): 53 to 401 s each on 16 vCPUs (AMD EPYC, Intel Xeon).", "rev-vdW-DF2 single point on a slab, with a search for lower electronic states, 3 runs (72 to 86 atoms): 18 to 642 s each on 16 vCPUs (AMD EPYC, Intel Xeon).", "r²SCAN+rVV10 single point on a slab, with a search for lower electronic states, 2 runs (72 to 86 atoms): 149 to 322 s each on 16 vCPUs (AMD EPYC, Intel Xeon).", "optB88-vdW single point on a slab, with a search for lower electronic states, 2 runs (72 to 86 atoms): 32 to 72 s each on 16 vCPUs (Intel Xeon).", "RPBE single point on a slab, with a search for lower electronic states, 2 runs (72 to 86 atoms): 27 to 43 s each on 16 vCPUs (AMD EPYC).", "rev-vdW-DF2 force constants of an adsorbate by finite differences in the DFT code, 3 runs (86 atoms): 337 to 740 s each on 16 vCPUs (AMD EPYC, Intel Xeon)."]}